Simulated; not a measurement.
{"formula": "CoNi15Al4", "space_group": "P4/mmm", "property": "Bader charges", "method": {"name": "r²SCAN, with Bader's analysis of the density", "program": "our DFT code", "known_error": "In our tests on over 100 crystals, our DFT code's and VASP's mean charges of an element differed by 0.01 e in the median, and by about 0.3 e at most, in perchlorates, where our DFT code's match a calculation with all the electrons."}, "notes": ["Sites are numbered by element in the order of the structure's list, and are given only where an element's atoms differ by 0.05 e or more.", "A Bader charge is not an oxidation state: in a salt it's usually smaller, and in an alloy it also counts how the atoms share the space.", "Our own script averages the atoms' charges, and gives any maximum of the density on a bond between two like atoms of a non-metal or metalloid to those atoms.", "Electrons between the atoms, as in an electride, count as an atom's unless the density has a maximum there.", "The remaining notes are on the crystal's structure and ground state.", "r²SCAN puts the magnetic metals Cr, Fe and Co too low in energy beside many of their compounds, so one that has been made can seem unstable, most of all where that element is among its competing phases.", "r²SCAN can give a metal moments that are too large, or that the real one lacks, and can choose the wrong order."], "values": {"mean_charges_e": {"Co": 0.25, "Ni": -0.56, "Al": 2.05}, "charges_of_unlike_sites_e": {"Ni1": -0.08, "Ni2": -0.68, "Ni3": -0.7, "Ni4": -0.7, "Ni5": -0.36, "Ni6": -0.69}, "mean_basin_volumes_Å3": {"Co": 10.3, "Ni": 12.5, "Al": 5.0}}, "structure": {"cell": {"a": 3.516, "c": 17.628}, "sites": [["Co", "1a", 0, 0, 0], ["Ni", "1c", 0.5, 0.5, 0], ["Ni", "2e", 0, 0.5, 0.5], ["Ni", "2h", 0.5, 0.5, 0.1987], ["Ni", "2h", 0.5, 0.5, 0.3995], ["Ni", "4i", 0, 0.5, 0.0978], ["Ni", "4i", 0, 0.5, 0.2993], ["Al", "2g", 0, 0, 0.1998], ["Al", "2g", 0, 0, 0.3999]], "relaxed_in": "r²SCAN", "starting_structure": "a calculated one from the Alexandria database"}, "ground_state": {"method": "r²SCAN", "program": "our DFT code", "energy_above_hull_meV_per_atom": 5, "magnetic_order": "ferromagnetic"}, "run_times": {"this_property": ["Our DFT code, r²SCAN single point with Bader charges (20 atoms, 968 k-points, spin-polarised): 3.4 min on 16 vCPUs (Intel Xeon)."]}}